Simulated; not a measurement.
{"formula": "HfRu", "space_group": "Pm-3m", "property": "relaxed structure and ground state", "method": {"name": "r²SCAN+D3", "program": "dft", "in_general": "The crystal is relaxed with density functional theory in a plane-wave PAW code, using r²SCAN+D3, with spin. That is r²SCAN, a meta-GGA functional, with the D3(BJ) correction for dispersion forces. DFT starts from a learned potential's guess (PET-MAD or PET-OMat) where that lies near the starting structure, and from the starting structure too where the guess goes far. A few collinear magnetic orders are tried wherever a moment survives, and the relaxation keeps the starting symmetry unless such an order lowers it. All this is at 0 K, for perfectly ordered crystals, without zero-point energy, spin–orbit coupling or a Hubbard U. D3 adds an attraction between pairs of atoms, whose strength goes by their elements and their numbers of neighbours. It is used with Becke–Johnson damping and without its three-body term. D4 has one, but its pair terms differ too, since they depend on charges and have other fitted numbers. In the binding between layers, chains or molecules, that difference outweighed the triples in about half of 38 crystals that we compared. For some elements the pairs' strength can change abruptly with the number of neighbours, which put steps of up to 75 meV per atom in the energies of their measured crystals as we scaled the cells. Such steps turned up with Cr, Mn, Fe, Co, Ni, Ge, Mo, Tc, Ru, Pd, In, Sn, W, Re, Tl and Pb, though seldom with some of them."}, "notes": ["The dispersion term of r²SCAN+D3 can change abruptly with an atom's number of neighbours. As we scaled measured crystals' cells, this put steps of up to 7 meV per atom in the energies of some with Ru. We didn't check this crystal or its elements' references for such a step. One could make its cell and energy wrong."], "values": {"volume_Å3_per_atom": 16.66, "density_g_per_cm3": 13.93, "formation_energy_eV_per_atom": -0.869, "band_gap_eV": 0.0, "magnetic_order": "none"}, "structure": {"cell": {"a": 3.218}, "sites": [["Hf", "1a", 0, 0, 0], ["Ru", "1b", 0.5, 0.5, 0.5]], "relaxed_in": "r²SCAN+D3", "starting_structure": "a measured one from the Crystallography Open Database", "before_relaxation": {"space_group": "Pm-3m", "cell": {"a": 3.233}, "sites": [["Hf", "1a", 0, 0, 0], ["Ru", "1b", 0.5, 0.5, 0.5]]}}, "measured": ["Measured at an unlisted temperature: a = 3.233 Å (Moscow university chemistry bulletin 27, 96, 1972; COD 1538250). The relaxed volume is 1.4% smaller."], "notes_on_the_results": {"notes": ["Relaxed HfRu: space group Pm-3m, 2 atoms in the primitive cell, 16.66 Å³ per atom, 13.93 g/cm³", "Neighbours: Hf has 8 Ru at 2.79 Å and 6 Hf at 3.22 Å. Ru has 8 Hf at 2.79 Å and 6 Ru at 3.22 Å.", "Formation energy: −0.869 eV per atom, from hcp Hf (space group P6_3/mmc) and hcp Ru (space group P6_3/mmc).", "Magnetism: no moments. No lower state came from starting with parallel spins.", "Band gap (r²SCAN+D3): none, so it is a metal. Its electrons could fill whole bands, but these overlap the next by at least 1.78 eV. The density of states at the Fermi level, averaged over about 0.1 eV, is 0.17 per eV per atom."]}, "run_times": {"this_calculation": ["r²SCAN+D3 single point, 4 runs (2 atoms): from 4 s (256 k-points, spin-polarised) to 5 s (1,458 k-points, spin-polarised, light settings) on 4 vCPUs, summing to 17 s.", "r²SCAN+D3 relaxation, 2 runs (2 atoms): 8 s (2,916 k-points, 5 steps) and 10 s (6,912 k-points, 4 steps) on 4 vCPUs (Intel Xeon).", "r²SCAN+D3 single point with band energies (2 atoms, 1,372 k-points, bands at 231 k-points): 5 s on 4 vCPUs (Intel Xeon).", "s-dftd3, D3 dispersion energies at several volumes (2 atoms): 1 s on 4 vCPUs (Intel Xeon).", "Together these used 2.7 vCPU-minutes."]}}